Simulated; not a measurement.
{"property": "formation energy and charge levels of a defect in a 2D semiconductor or insulator", "host": "monolayer PdSe₂ (pentagonal)", "formula": "PdSe2", "defect": "Pd on a site of Se beside a vacancy on a site of Se", "symbol": "Pd_Se–v_Se", "series": ["Atoms on a site of Se, beside a vacancy on a site of Se, in monolayer PdSe₂, with what is put in changing", "Monolayers with Pd on the site of an anion beside a vacancy on the site of an anion, with the host changing"], "method": "Plane-wave PAW DFT in our DFT code, on a free-standing monolayer that repeats only in its plane, with no symmetry and no vibrations. r²SCAN+rVV10 made 89 rough relaxations in a cell of 48 sites at one k-point, from different sites, remade bonds, random moves and net spins, and from the lowest neutral shapes among 120 relaxations in a learned potential. The search had no starts from the learned potential PET-MAD. In 3,051 other cases its starts gave a neutral form over 0.1 eV (4% of a typical gap) below the other first starts' in 1.0%, and such a form of another defect in 2.4%. That test covered only neutral states. r²SCAN+rVV10 relaxed the lowest few at each charge in the main cell of 72 sites at Γ, and HSE06, which has no dispersion here, relaxed the lowest few of those, and each charge's shape at the next. r²SCAN+rVV10 also tried HSE06's lowest. rev-vdW-DF2 relaxed only r²SCAN+rVV10's lowest, or failing that HSE06's. Each of these three functionals has its own lattice, which is held. Forces were brought under 0.025 eV/Å. The charges from −2 to +2 were tried. The screened hybrid is a single point on HSE06's structure. It is r²SCAN with a share of exact exchange that follows the sheet's calculated screening, from 7% at short range to 100% at long range. Spin–orbit coupling is only in the values that name it, which are single points with any moment along the normal. Each listed charge's lowest state in the main cell was tested by our DFT code's search for lower electronic states. A charged cell is corrected to a lone defect by our own form of the dielectric-slab correction (after Komsa and others, Phys. Rev. X 4, 031044), with r²SCAN+rVV10's static polarisabilities and the far atoms' potentials.", "lab_check_and_known_error": "This kind missed its lab check for levels, sites and ionisation energies, and passed it for the type of doping. The levels were measured by tunnelling in Mo and W dichalcogenides on substrates, while these sheets are free, and are themselves uncertain by 0.1 to 0.35 eV. With spin–orbit shifts added, HSE06's one-electron levels missed 21 measured depths by 0.30 eV on average (14% of the gap, against a mark of 10%), mostly by being shallower, and ordered 87% of clearly different pairs rightly. Its charge transition levels missed 12 by 0.29 eV (15%), the screened hybrid's by 0.27 (14%), and both ordered only 55% rightly. HSE06 had the measured type of doping in 24 of 26 cases, and the site, shape or spin in 10 of 14, some of them measured on thicker crystals, and two hosts' ionisation energies missed by 3% on average. Before doubtful measurements were set aside those were 25 of 29, 10 of 15 and, for three hosts, 6%. No formation energy was checked against a measurement. In r²SCAN+rVV10, and mostly in Mo and W dichalcogenides, a cell about twice as large moved formation energies and levels by 0.02 eV on average (under 1% of the mean energy or gap), though a shallow carrier's can move by 0.2. In that functional VASP repeated 49 formation energies to 0.02 eV on average (0.7% of their mean size), and 99 levels to under 0.01 eV (0.3% of the gap). In 59 cases from across this kind, a search with three times the starts found an HSE06 state that was over 0.1 eV lower (4% of a typical gap) at 10 of 195 charges, by up to 0.85 eV, though at none in a Mo or W dichalcogenide.", "definitions": "A defect counts as named while its guests stay near their sites and no other atom leaves its own by most of a bond. Other defects of the same atoms, such as swaps, weren't searched in full. Charge transition levels are thermodynamic, between the lowest shapes and spins found at each charge, and include the weakly screened energy of charging a sheet in vacuum. Of the band gaps, only the screened hybrid's and G₀W₀'s have that energy too, so a level just beyond another method's edge (a negative depth) can be inside a free sheet's gap. The screened hybrid's depths can be a few tenths of an eV too large, as its gap is mostly wider than G₀W₀'s and lacks spin–orbit coupling. A substrate or a dielectric would narrow the gap, and make donors and acceptors shallower. A carrier spreads over the cell if its mean weight on the outer half of the atoms is over 60% of that on all. A charge that is only such a carrier isn't counted, and a method that doesn't hold a charge has no value for its levels. A defect that is positive at mid-gap acts as a donor, and one that is negative as an acceptor, while a neutral one may still be a deep trap. There two charges are given where a level lies within 0.1 eV, and a neutral defect's spread carrier counts as given up. The screening length is 2π times the in-plane polarisability. One-electron levels are Kohn–Sham eigenvalues above that method's valence band, aligned by the far atoms with no charge correction. They're among the ten bands on either side of the last filled one, less those that spread over the cell. Without spin or spin–orbit coupling each holds two electrons. HSE06's solid reservoirs have r²SCAN+rVV10's cells, which are scaled to its own minimum unless they hold layers, chains or molecules. In a limit that is rich in one of the host's elements, the monolayer sets the other's, and no further compound is considered. A method in which the monolayer is unstable against its elements has no such limits. Heights count from the bent sheet, and nearest atoms are in Å from the defect's middle, with z along the normal. Moments are Hirshfeld's. A small v is a vacancy.", "notes": ["HSE06 suits metals poorly, so its formation energies that rest on metallic Pd are less sure, though the levels don't rest on that. In HSE06, r²SCAN+rVV10 and rev-vdW-DF2 that metal has a cohesion of about 3.0, 4.4 and 4.0 eV an atom.", "In r²SCAN+rVV10 neutral Pd_Se–v_Se is metastable, since the same atoms are lower as another defect, which is described at the end. No barrier between them was calculated, and no other neutral value is of that form.", "Pd_Se–v_Se(-2) has opposed moments in HSE06, which favours them, so it may be a broken-symmetry stand-in for the true spin state. Its largest moment is 0.2 μB there, and 0.0 in r²SCAN+rVV10.", "In HSE06 the level to the charge +2 lies well inside the valence band, and isn't listed.", "In HSE06 the charge +1 is stable over less than 0.15 eV, which is within the method's error.", "In the screened hybrid the charge -2 is stable over less than 0.15 eV, which is within the method's error."], "host_values": {"lattice_constants_Å": {"HSE06": [5.681, 5.846], "r²SCAN+rVV10": [5.642, 5.846], "rev-vdW-DF2": [5.678, 5.882]}, "bonds_in_HSE06_Å": {"Se–Se": [2.37], "Pd–Se": [2.43, 2.44]}, "band_gap_eV": {"HSE06": 2.21, "screened hybrid": 2.8, "r²SCAN+rVV10": 1.61, "rev-vdW-DF2": 1.39, "r²SCAN+rVV10 with spin–orbit coupling": 1.6, "G₀W₀ from r²SCAN, on HSE06's structure": 2.54}, "valence_band_from_the_vacuum_eV": {"HSE06": -5.97, "screened hybrid": -6.3, "r²SCAN+rVV10": -5.61, "rev-vdW-DF2": -5.6, "r²SCAN+rVV10 with spin–orbit coupling": -5.61}, "static_screening_length_in_r²SCAN+rVV10_Å": 28.5, "formation_energy_eV_per_formula_unit": {"HSE06": -1.3, "r²SCAN+rVV10": -0.51, "rev-vdW-DF2": -0.38}}, "formation_energy_when_neutral_eV": {"caution": "Some of these results are doubtful; see the notes after them.", "from fcc Pd and solid Se (P3_121)": {"HSE06": 4.54, "r²SCAN+rVV10": 4.58, "rev-vdW-DF2": 4.09}, "Se-rich": {"HSE06": 5.85, "r²SCAN+rVV10": 5.08, "rev-vdW-DF2": 4.47}, "Pd-rich": {"HSE06": 3.24, "r²SCAN+rVV10": 4.07, "rev-vdW-DF2": 3.71}, "notes_on_the_results": {"caution": ["At the charge 0 the same atoms were 0.1 eV lower as another defect, in r²SCAN+rVV10, which isn't counted."]}}, "energy_to_part_it_into_its_two_neutral_defects_eV": {"HSE06": -0.36, "r²SCAN+rVV10": -0.32, "rev-vdW-DF2": -0.17}, "charge_with_the_Fermi_level_at_mid_gap": {"HSE06": "0", "screened hybrid": "0", "r²SCAN+rVV10": "0", "rev-vdW-DF2": "0"}, "charges_stable_within_the_gap": {"HSE06": [1, 0, -1], "screened hybrid": [1, 0, -1, -2]}, "charge_transition_levels": [{"transition": "(+1/0)", "caution": "Some of these results are doubtful; see the notes after them.", "from_the_vacuum_eV": {"HSE06": -5.94, "screened hybrid": -5.97, "r²SCAN+rVV10": -5.87, "rev-vdW-DF2": -5.9, "r²SCAN+rVV10 with spin–orbit coupling": -5.86}, "above_the_valence_band_eV": {"HSE06": 0.04, "screened hybrid": 0.33, "r²SCAN+rVV10": -0.26, "rev-vdW-DF2": -0.31, "r²SCAN+rVV10 with spin–orbit coupling": -0.26}, "below_the_conduction_band_eV": {"HSE06": 2.17, "screened hybrid": 2.48, "r²SCAN+rVV10": 1.87, "rev-vdW-DF2": 1.7, "r²SCAN+rVV10 with spin–orbit coupling": 1.86}, "notes_on_the_results": {"caution": ["At the charge 0 the same atoms were 0.1 eV lower as another defect, in r²SCAN+rVV10, which isn't counted."]}}, {"transition": "(0/-1)", "caution": "Some of these results are doubtful; see the notes after them.", "from_the_vacuum_eV": {"HSE06": -4.43, "screened hybrid": -4.56, "r²SCAN+rVV10": -4.52, "rev-vdW-DF2": -4.61, "r²SCAN+rVV10 with spin–orbit coupling": -4.52}, "above_the_valence_band_eV": {"HSE06": 1.55, "screened hybrid": 1.74, "r²SCAN+rVV10": 1.1, "rev-vdW-DF2": 0.99, "r²SCAN+rVV10 with spin–orbit coupling": 1.08}, "below_the_conduction_band_eV": {"HSE06": 0.67, "screened hybrid": 1.06, "r²SCAN+rVV10": 0.51, "rev-vdW-DF2": 0.41, "r²SCAN+rVV10 with spin–orbit coupling": 0.52}, "notes_on_the_results": {"caution": ["At the charge 0 the same atoms were 0.1 eV lower as another defect, in r²SCAN+rVV10, which isn't counted."]}}, {"transition": "(-1/-2)", "from_the_vacuum_eV": {"HSE06": -3.51, "screened hybrid": -3.61, "r²SCAN+rVV10": -3.6, "rev-vdW-DF2": -3.73, "r²SCAN+rVV10 with spin–orbit coupling": -3.61}, "above_the_valence_band_eV": {"HSE06": 2.46, "screened hybrid": 2.69, "r²SCAN+rVV10": 2.01, "rev-vdW-DF2": 1.86, "r²SCAN+rVV10 with spin–orbit coupling": 2.0}, "below_the_conduction_band_eV": {"HSE06": -0.25, "screened hybrid": 0.11, "r²SCAN+rVV10": -0.4, "rev-vdW-DF2": -0.47, "r²SCAN+rVV10 with spin–orbit coupling": -0.39}}], "agreement_of_the_methods": "HSE06, r²SCAN+rVV10 and rev-vdW-DF2 agree on the sign of the formation energy from the elements, and span 0.49 eV, or 11% of the largest. HSE06, screened hybrid, r²SCAN+rVV10 and rev-vdW-DF2 agree on its charge at mid-gap. From the vacuum, the 4 functionals' (+1/0) levels span 0.10 eV, or 5% of HSE06's gap. From the vacuum, the 4 functionals' (0/-1) levels span 0.18 eV, or 8% of HSE06's gap. From the vacuum, the 4 functionals' (-1/-2) levels span 0.22 eV, or 10% of HSE06's gap.", "states": [{"charge": 1, "method": "HSE06", "net_spin_μB": 1, "structure": "One Pd lies 0.20 Å inwards and 0.88 Å sideways from a site of Se, with 4 Pd at 2.78, 2.80 (×2) and 2.91 Å and 1 Se at 2.92 Å. A site of Se is empty, and around it Pd–Pd is 3.83 Å, against 4.08 Å in the perfect sheet. The two sites are 2.37 Å apart. The sheet bends by 0.2 Å across the cell.", "largest_moments_μB": ["Pd 0.26", "Se 0.06", "Pd 0.06", "Se 0.05", "Se 0.05", "Pd 0.05"], "Bader_charges_e": ["Pd -0.08"], "one_electron_levels_in_the_gap_eV": {"HSE06": ["0.12: up, filled, 58% on Se, 42% on Pd", "1.09: up, empty, 58% on Pd, 42% on Se", "1.21: up, empty, 53% on Pd, 47% on Se", "2.06: up, empty, 52% on Se, 48% on Pd", "0.60: down, empty, 55% on Pd, 45% on Se", "1.23: down, empty, 57% on Pd, 43% on Se", "1.37: down, empty, 53% on Pd, 47% on Se"], "r²SCAN+rVV10 with spin–orbit coupling": ["0.04: filled", "0.16: empty", "0.59: empty", "0.64: empty", "0.80: empty", "0.87: empty", "1.48 (×2): empty"]}, "charge_correction_eV": 0.63, "nearest_atoms": ["Pd 0.32 -0.37 0.51", "Pd 0.22 2.50 0.01", "Pd 0.36 -3.12 -0.09", "Pd -2.43 -0.26 0.12", "Pd 3.02 -0.39 -0.24", "Se 2.37 1.69 0.77", "Se -1.84 -2.41 -0.76", "Se 2.56 -3.84 0.62", "Se -1.95 3.25 -0.75", "Se -3.12 1.96 0.85", "Se 3.75 -2.60 -0.99"]}, {"charge": 0, "method": "HSE06", "net_spin_μB": 0, "structure": "One Pd lies 0.84 Å sideways from a site of Se, with 4 Pd at 2.79 (×2), 2.80 and 2.93 Å and 1 Se at 2.83 Å. A site of Se is empty, and around it Pd–Pd is 3.78 Å, against 4.08 Å in the perfect sheet. The two sites are 2.37 Å apart. The sheet bends by 0.2 Å across the cell.", "Bader_charges_e": ["Pd -0.17"], "one_electron_levels_in_the_gap_eV": {"HSE06": ["0.33: filled, 52% on Se, 48% on Pd", "1.38: empty, 58% on Pd, 42% on Se", "1.49: empty, 56% on Pd, 44% on Se"], "r²SCAN+rVV10 with spin–orbit coupling": ["0.15 (×2): filled", "0.75 (×2): empty", "0.95 (×2): empty"]}, "nearest_atoms": ["Pd 0.34 -0.38 0.66", "Pd 0.21 2.47 -0.04", "Pd 0.34 -3.08 -0.04", "Pd -2.39 -0.26 0.15", "Pd 2.97 -0.37 -0.29", "Se 2.30 1.66 0.73", "Se -1.83 -2.39 -0.73", "Se 2.56 -3.83 0.67", "Se -1.99 3.25 -0.80", "Se -3.12 1.98 0.83", "Se 3.72 -2.61 -0.98"], "next_states_found": [{"higher_by_eV": {"HSE06": 0.35}, "net_spin_μB": 2, "structure": "One Pd lies 0.74 Å inwards and 0.93 Å sideways from a site of Se, with 4 Pd at 2.75 (×2) and 2.79 (×2) Å and 2 Se at 2.83 Å. A site of Se is empty, and around it Pd–Pd is 3.65 Å, against 4.08 Å in the perfect sheet. The two sites are 2.37 Å apart. The sheet bends by 0.2 Å across the cell."}]}, {"charge": -1, "method": "HSE06", "net_spin_μB": 1, "structure": "One Pd lies 0.24 Å inwards and 0.85 Å sideways from a site of Se, with 2 Se at 2.54 and 2.94 Å and 4 Pd at 2.75 (×2), 2.80 and 2.90 Å. A site of Se is empty, and around it Pd–Pd is 3.61 Å, against 4.08 Å in the perfect sheet. The two sites are 2.37 Å apart. The sheet bends by 0.2 Å across the cell.", "largest_moments_μB": ["Pd 0.20", "Pd 0.17", "Pd 0.10", "Se 0.08", "Se 0.07", "Pd 0.06"], "Bader_charges_e": ["Pd -0.16"], "one_electron_levels_in_the_gap_eV": {"HSE06": ["0.14: up, filled, 65% on Se, 35% on Pd", "0.42: up, filled, 55% on Se, 45% on Pd", "0.88: up, filled, 55% on Pd, 45% on Se", "1.52: up, empty, 55% on Pd, 45% on Se", "0.14: down, filled, 65% on Se, 35% on Pd", "0.57: down, filled, 53% on Se, 47% on Pd", "1.45: down, empty, 60% on Pd, 40% on Se", "1.72: down, empty, 54% on Pd, 46% on Se"], "r²SCAN+rVV10 with spin–orbit coupling": ["0.14 (×2): filled", "0.27: filled", "0.33: filled", "0.60: filled", "0.83: empty", "1.04: empty", "1.14: empty"]}, "charge_correction_eV": 0.66, "nearest_atoms": ["Pd 0.32 -0.39 0.49", "Pd 0.10 2.45 -0.05", "Pd 0.47 -3.08 0.02", "Pd -2.41 -0.14 0.24", "Pd 2.99 -0.46 -0.35", "Se 2.09 1.43 0.75", "Se -1.67 -2.23 -0.64", "Se 2.67 -3.85 0.66", "Se -2.07 3.28 -0.78", "Se -3.18 2.07 0.90", "Se 3.78 -2.67 -1.05"], "next_states_found": [{"higher_by_eV": {"HSE06": 0.29}, "net_spin_μB": 3, "structure": "One Pd lies 0.74 Å inwards and 0.93 Å sideways from a site of Se, with 4 Pd at 2.79 (×2) and 2.83 (×2) Å and 2 Se at 2.80 Å. A site of Se is empty, and around it Pd–Pd is 3.78 Å, against 4.08 Å in the perfect sheet. The two sites are 2.37 Å apart. The sheet bends by 0.2 Å across the cell."}]}, {"charge": -2, "method": "HSE06", "net_spin_μB": 0, "structure": "One Pd lies 0.47 Å inwards and 0.86 Å sideways from a site of Se, with 2 Se at 2.44 and 2.73 Å and 4 Pd at 2.71, 2.73, 2.80 and 2.87 Å. A site of Se is empty, and around it Pd–Pd is 3.56 Å, against 4.08 Å in the perfect sheet. The two sites are 2.37 Å apart. The sheet bends by 0.3 Å across the cell.", "largest_moments_μB": ["Pd 0.21", "Pd -0.20", "Pd -0.16", "Pd 0.16", "Se -0.08", "Se 0.07", "Se -0.07"], "Bader_charges_e": ["Pd -0.16"], "one_electron_levels_in_the_gap_eV": {"HSE06": ["0.03: up, filled, 59% on Se, 41% on Pd", "0.07: up, filled, 63% on Se, 37% on Pd", "0.15: up, filled, 64% on Se, 36% on Pd", "0.33: up, filled, 58% on Se, 42% on Pd", "0.64: up, filled, 55% on Se, 45% on Pd", "0.97: up, filled, 54% on Pd, 46% on Se", "1.82: up, empty, 55% on Pd, 45% on Se", "0.03: down, filled, 58% on Se, 42% on Pd", "0.09: down, filled, 63% on Se, 37% on Pd", "0.14: down, filled, 65% on Se, 35% on Pd", "0.32: down, filled, 58% on Se, 42% on Pd", "0.63: down, filled, 55% on Se, 45% on Pd", "1.01: down, filled, 54% on Pd, 45% on Se", "1.76: down, empty, 54% on Pd, 46% on Se"], "r²SCAN+rVV10 with spin–orbit coupling": ["0.02 (×2): filled", "0.08 (×2): filled", "0.13 (×2): filled", "0.27 (×2): filled", "0.45 (×2): filled", "0.71 (×2): filled", "1.21 (×2): empty"]}, "charge_correction_eV": 2.63, "nearest_atoms": ["Pd 0.31 -0.39 0.26", "Pd 0.06 2.44 -0.05", "Pd 0.53 -3.09 -0.01", "Pd -2.40 -0.09 0.34", "Pd 3.03 -0.49 -0.37", "Se 1.99 1.31 0.74", "Se -1.59 -2.14 -0.66", "Se 2.71 -3.87 0.64", "Se -2.11 3.29 -0.72", "Se -3.17 2.10 1.00"], "next_states_found": [{"higher_by_eV": {"HSE06": 0.07}, "net_spin_μB": 2, "structure": "One Pd lies 0.53 Å inwards and 0.89 Å sideways from a site of Se, with 2 Se at 2.50 and 2.79 Å and 4 Pd at 2.79 (×2), 2.81 and 2.87 Å. A site of Se is empty, and around it Pd–Pd is 3.76 Å, against 4.08 Å in the perfect sheet. The two sites are 2.37 Å apart. The sheet bends by 0.3 Å across the cell."}]}], "lowest_neutral_shapes_of_the_search": [{"method": "r²SCAN+rVV10, roughly, in the small cell", "above_the_lowest_eV": 0.0, "net_spin_μB": 0, "structure": "One Pd lies 0.11 Å inwards and 0.87 Å sideways from a site of Se, with 1 Se at 2.62 Å and 4 Pd at 2.71, 2.78, 2.81 and 2.89 Å. A site of Se is empty, and around it Pd–Pd is 3.70 Å, against 4.06 Å in the perfect sheet. The two sites are 2.39 Å apart. The sheet bends by 0.2 Å across the cell."}, {"method": "r²SCAN+rVV10, roughly, in the small cell", "above_the_lowest_eV": 0.41, "net_spin_μB": 2, "structure": "One Pd lies 0.58 Å inwards and 0.89 Å sideways from a site of Se, with 2 Se at 2.66 and 2.87 Å and 4 Pd at 2.73 (×2), 2.75 and 2.80 Å. A site of Se is empty, and around it Pd–Pd is 3.60 Å, against 4.06 Å in the perfect sheet. The two sites are 2.39 Å apart. The sheet bends by 0.2 Å across the cell."}, {"method": "r²SCAN+rVV10, roughly, in the small cell", "above_the_lowest_eV": 0.48, "net_spin_μB": 0, "structure": "One Se lies 0.77 Å beyond the sheet's outer plane of atoms, in a hollow, with 3 Pd at 2.37, 2.44 and 2.64 Å and 1 Se at 2.54 Å. One Pd lies 0.16 Å inwards and 0.95 Å sideways from a site of Se, with 4 Pd at 2.61, 2.77 (×2) and 2.79 Å and 2 Se at 2.63 Å. Around a taken site of Se, Pd–Pd has closed from 4.06 to 3.55 Å. A site of Se is empty, and around it Pd–Pd is 4.38 Å, against 4.06 Å in the perfect sheet and Pd–Se is 2.67 and 3.61 Å, against 3.58 and 3.75 Å in the perfect sheet. A site of Se is empty, and around it Pd–Pd is 3.77 Å, against 4.06 Å in the perfect sheet. Of the host's atoms, these have drawn together: Pd–Se from 3.58 to 2.67 Å. The sheet bends by 0.3 Å across the cell."}, {"method": "r²SCAN+rVV10, roughly, in the small cell", "above_the_lowest_eV": 1.19, "net_spin_μB": 0, "structure": "One Pd lies 0.32 Å along the normal and 1.17 Å sideways from a site of Pd, with 3 Se at 2.42 (×2) and 2.58 Å and 2 Pd at 2.61 and 2.89 Å. From it, that site's other neighbours are 1 Se at 4.02 Å. One Pd lies 0.21 Å inwards and 0.51 Å sideways from a site of Se, with 4 Pd at 2.58, 2.62 (×2) and 2.89 Å and 1 Se at 2.89 Å. Around a taken site of Pd, Se–Se has closed from 3.34 to 2.84 Å. A site of Se is empty. The sheet bends by 0.3 Å across the cell."}], "the_same_neutral_atoms_as_another_defect": {"lower_by_eV": {"HSE06": -0.02, "r²SCAN+rVV10": 0.09}, "method": "HSE06", "net_spin_μB": 0, "structure": "One Se lies 0.11 Å beyond the sheet's outer plane of atoms, in a hollow, with 3 Pd at 2.32, 2.38 and 2.40 Å. One Pd lies 0.10 Å outwards and 0.97 Å sideways from a site of Se, with 2 Se at 2.32 and 2.94 Å and 3 Pd at 2.71 (×2) and 2.89 Å. From it, that site's other neighbours are 1 Pd at 3.70 Å. A site of Se is empty, and around it Pd–Pd is 3.57 Å, against 4.08 Å in the perfect sheet. A site of Se is empty, and around it Pd–Pd is 4.15 Å, against 4.08 Å in the perfect sheet and Pd–Se is 2.51 and 4.12 Å, against 3.60 and 3.74 Å in the perfect sheet. Of the host's atoms, these have drawn together: Pd–Se from 3.60 to 2.51 Å. The sheet bends by 0.6 Å across the cell."}, "run_times": ["r²SCAN+rVV10 single point in our DFT code (48 atoms): 26 s on 4 vCPUs (AMD EPYC).", "r²SCAN+rVV10 rough relaxations of the search, up to eight in turn, in our DFT code, 20 runs (47 atoms): 105 to 1,668 s each on 4 vCPUs (AMD EPYC 9755).", "relaxations with a learned potential, and not DFT (47 atoms): 3 s on one shared H100.", "r²SCAN+rVV10 single point in our DFT code, 7 runs (71 to 72 atoms): 30 to 144 s each on 16 vCPUs (AMD EPYC, AMD EPYC 9755).", "r²SCAN+rVV10 relaxation in our DFT code, 14 runs (71 atoms): 135 to 493 s each on 16 vCPUs (AMD EPYC 9755).", "HSE06 single point in our DFT code (72 atoms): 16 s on one H200.", "HSE06 relaxation in our DFT code, 17 runs (71 atoms): 12 to 33 s each on one H100.", "r²SCAN+rVV10 search for a lower electronic state in our DFT code, 6 runs (71 atoms): 346 to 728 s each on 16 vCPUs (AMD EPYC 9755).", "HSE06 search for a lower electronic state in our DFT code, 6 runs (71 atoms): 29 to 39 s each on one H100.", "screened hybrid single point in our DFT code (72 atoms): 26 s on one H200.", "screened hybrid single point with a search for a lower electronic state in our DFT code, 5 runs (71 atoms): 36 to 115 s each on one H100.", "rev-vdW-DF2 single point in our DFT code (72 atoms): 23 s on 16 vCPUs (AMD EPYC).", "rev-vdW-DF2 relaxation with a search for a lower electronic state in our DFT code, 5 runs (71 atoms): 94 to 302 s each on 16 vCPUs (AMD EPYC 9755).", "r²SCAN+rVV10 spin–orbit single point in our DFT code (72 atoms): 11 s on one H200.", "r²SCAN+rVV10 spin–orbit single point with a search for a lower electronic state in our DFT code, 5 runs (71 atoms): 17 to 29 s each on one H100."]}